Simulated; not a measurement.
{"formula": "BaSn2P2", "space_group": "P4_2mc", "property": "relaxed structure and formation energy", "method": {"name": "r²SCAN+rVV10", "program": "dft"}, "notes": ["A learned potential took the relaxation's first steps, and DFT finished it. No distortion of lower symmetry was looked for, except any that an order of spins or orbitals brings, so the crystal may be unstable against one.", "The values with spin–orbit coupling rest on a further run, with no atom moved. All the others leave it out.", "The hull is built from a list of measured and predicted phases of these elements, in the same method. Most of those were relaxed by a learned potential and then loosely by DFT, which in a few left the potential's cell as it was.", "A label such as Ba1 counts that element's sites, in the structure's order.", "The formation energy is relative to bcc Ba, grey Sn and black P (measured enthalpies usually start from red P or else from white P, which lies higher)."], "caution": "Some of these results are doubtful; see the notes after them.", "structure": {"cell": {"a": 8.089, "c": 9.082}, "sites": [["Ba", "2a", 0, 0, 0], ["Ba", "2c", 0, 0.5, 0.0325], ["Sn", "4e", 0.1719, 0.5, 0.6298], ["Sn", "4e", 0.3236, 0.5, 0.3587], ["P", "8f", 0.2265, 0.2303, 0.759]], "relaxed_in": "r²SCAN+rVV10", "before_relaxation": {"source": "a guess, made by putting other elements into another crystal's structure, and relaxing or resizing it with learned potentials", "space_group": "P4_2mc", "cell": {"a": 8.151, "c": 9.126}, "sites": [["Ba", "2a", 0, 0, 0], ["Ba", "2c", 0, 0.5, 0.0294], ["Sn", "4e", 0.1716, 0.5, 0.6291], ["Sn", "4e", 0.3218, 0.5, 0.3575], ["P", "8f", 0.2291, 0.2307, 0.7545]]}}, "values": {"formation_energy_eV_per_atom": -0.563, "energy_above_hull_meV_per_atom": 55, "cohesive_energy_eV_per_atom": 3.81, "band_gap_eV": 1.09, "gap_is_direct": false, "least_direct_gap_eV": 1.16, "density_g_per_cm3": 4.88, "volume_Å3_per_atom": 29.72, "magnetic_order": "none", "formation_energy_with_spin_orbit_eV_per_atom": -0.562, "band_gap_with_spin_orbit_eV": 1.04, "least_direct_gap_with_spin_orbit_eV": 1.16, "dimensions_of_bonding": 3, "is_polar": true, "nearest_neighbours_Å": {"Sn–P": 2.51, "Ba–P": 3.41}, "neighbours": {"Ba1": "8 P (4 at 3.41 and 4 at 3.52 Å) [distorted BaP₈ cube]", "Ba2": "8 P (4 at 3.55 and 4 at 3.78 Å) [BaP₈ cube]", "Sn1": "2 P at 2.52 Å and 2 Sn at 2.75 and 2.78 Å", "Sn2": "2 P at 2.51 Å and 2 Sn at 2.75 and 2.85 Å", "P": "2 Sn at 2.51 and 2.52 Å (94° apart) and 4 Ba at 3.41 to 3.78 Å"}, "shortest_distances_of_other_pairs_Å": {"Ba–Sn": 3.91}, "lowest_mixture_of_other_formulas": [{"formula": "Ba3Sn2P4", "space_group": "P2_1/c", "share_of_atoms": 0.36, "formation_energy_eV_per_atom": -0.964, "structure_is_from": "the Materials Project"}, {"formula": "BaP3", "space_group": "C2/m", "share_of_atoms": 0.32, "formation_energy_eV_per_atom": -0.849, "structure_is_from": "the Materials Project"}, {"formula": "Sn", "share_of_atoms": 0.32}], "energy_above_that_mixture_meV_per_atom": 55}, "notes_on_the_results": {"notes": ["Through its 8 P, Ba1 shares faces with 4 Ba, and edges with 4 Ba. Through its 8 P, Ba2 shares faces with 2 Ba, edges with 4 Ba, and corners with 8 Ba. That count leaves out Sn.", "Another structure of this formula, one from Alexandria in space group R-3m, lies 49 meV per atom below the crystal. That structure has a formation energy of −0.613 eV per atom and 27.4 Å³ per atom, and is listed with 5 atoms in its primitive cell. On its own mesh of k-points, that structure's gap is 0.1 eV in r²SCAN+rVV10 (a full calculation, which looks between those k-points, may find it up to 1 eV narrower, or closed).", "The relaxed crystal is itself among the listed phases, one built by analogy with a form of BaGe₂P₂.", "No moments survive from a start with parallel spins.", "The band gap is indirect, from a point near k = (0.5, 0.2, 0.5) to a point near k = (0.33, 0, 0). The least direct gap lies at Γ. Here k is in the reciprocal axes of the conventional cell.", "At its size, the gap in r²SCAN+rVV10 is typically 20 to 40% too narrow, by our tests, and can be under half the real one."], "on_the_method": {"known_error": "On compounds with a large volume per atom in our tests, it missed measured formation enthalpies by 0.06 eV per atom and volumes by 1.7% on average. Its competing phases and elements may have used any of our builds. Put on one zero, their energies agreed within 0.13 meV per atom in nine of ten, but about one magnetic run in fifty ended in another state."}}, "run_times": {"relaxation_and_ground_state": ["The learned potential PET-MAD, first guess at the structure, which DFT may not use (20 atoms): 13 s on 4 vCPUs (AMD EPYC).", "r²SCAN+rVV10 single point, 3 runs (20 atoms): from 13 s (3×3×3 k-mesh) to 37 s (3×3×3 k-mesh, spin-polarised) on 4 vCPUs, summing to 70 s.", "r²SCAN+rVV10 relaxation (20 atoms, 3×3×3 k-mesh, 6 steps): 21 s on 16 vCPUs (Intel Xeon).", "r²SCAN+rVV10 single point with band energies, 2 runs (20 atoms, 3×3×3 k-mesh): 18 s (bands at 53 k-points) and 26 s (bands at 75 k-points) on 16 vCPUs (AMD EPYC).", "r²SCAN+rVV10+SOC single point with band energies (20 atoms, 3×3×3 k-mesh, bands at 11 k-points): 55 s on 16 vCPUs (Intel Xeon).", "Together these used 38 vCPU-minutes."]}}